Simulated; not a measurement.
{"formula": "PbFePtO6", "space_group": "P-3", "property": "magnetic ground state among collinear orders", "method": {"name": "r²SCAN", "program": "dft", "known_error": "On insulators without a U in our tests, it told rightly whether a magnet has a net moment or is an antiferromagnet in 124 of 135, missed measured ordered moments by 0.4 μB on average, and gave an order to 9 of 22 that really have none. Its competing phases and elements may have used any of our builds. Put on one zero, their energies agreed within 0.13 meV per atom in nine of ten, but about one magnetic run in fifty ended in another state."}, "notes": ["The moments are spins alone, and a site's is that within a sphere whose radius is about 0.4 of its atom's shortest bond.", "A label such as O2 counts that element's sites, in the structure's order.", "The values with spin–orbit coupling rest on a further run, with no atom moved and the spins started along c. All the others leave it out.", "The ground state's two gaps alone don't show whether spin–orbit coupling has inverted the bands.", "With spin–orbit coupling a gap in r²SCAN is usually too narrow, unless the bands are inverted, so it needn't be nearer the real one than the gap without."], "caution": "Some of these results are doubtful; see the notes after them.", "structure": {"cell": {"a": 5.085, "c": 9.741}, "sites": [["Pb", "1a", 0, 0, 0], ["Pb", "1b", 0, 0, 0.5], ["Fe", "2d", "1/3", "2/3", 0.2426], ["Pt", "2d", "1/3", "2/3", 0.7641], ["O", "6g", 0.0189, 0.3676, 0.1306], ["O", "6g", 0.0189, 0.6298, 0.3445]], "relaxed_in": "r²SCAN", "starting_structure": "a calculated one from the Alexandria database"}, "values": {"magnetic_order": "antiferromagnetic", "kind_of_order_is_decided_in_this_method": true, "net_moment_μB_per_formula_unit": 0.0, "site_moments_μB": {"Fe": [2.19, -2.19], "O2": [0.09, -0.09]}, "with_spin_orbit": {"sizes_of_spin_moments_μB": {"Fe": 2.18}}, "without_it_on_the_same_k_points": {"sizes_of_spin_moments_μB": {"Fe": 2.19}}, "list_of_orders_from_another_structure_or_filling": [{"order": "parallel spins", "energy_meV_per_magnetic_atom": 0}, {"order": "spins opposed in none of the Fe–Fe pairs at 5.09 Å and half at 5.59 Å", "energy_meV_per_magnetic_atom": 16.9}, {"order": "the ground state's order (spins opposed in none of the Fe–Fe pairs at 5.09 Å and all at 5.59 Å)", "energy_meV_per_magnetic_atom": 24}, {"order": "spins opposed in 2/3 of the Fe–Fe pairs at 5.09 Å and 2/3 at 5.59 Å", "energy_meV_per_magnetic_atom": 45}]}, "ground_state": {"method": "r²SCAN", "program": "dft", "energy_above_hull_meV_per_atom": 51}, "notes_on_the_results": {"notes": ["By their coarse meshes of k-points, the list's energies can be several meV off.", "The runs in the list of orders had another structure, spin state or filling of the orbitals than the ground state, so their energies don't measure the coupling of its spins.", "The crystal's relaxation began in space group P-31c with 18 atoms in the primitive cell, and didn't keep that symmetry.", "Spins are parallel out to 5.09 Å, and opposed in all of the Fe–Fe pairs at 5.56 Å and in all at 5.81 Å. The spins form alternating (001) layers, 4.7 to 5.0 Å apart.", "This is the lowest state found from 15 collinear starts. The list's distances and energies, per Fe, are from rougher runs with fewer k-points, on the structure to which parallel spins first relaxed. With the two compared states relaxed and with the full k-points, this state lies 18.5 meV per Fe below parallel spins. The list leaves out further states, from +57 up.", "This order ends lower than in the list, after a relaxation that strains the crystal by up to 2.5% and shifts atoms by up to 0.15 Å.", "Parallel spins gain 25 meV per Fe by a distortion that changes the crystal's symmetry, to which an opposed order led, and the comparison allows for that.", "Without a U, the gap in r²SCAN of a compound with moments on an open d shell can be several times too narrow."]}}